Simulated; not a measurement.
{"formula": "K3Ag2ZnF9", "space_group": "C2/m", "property": "refractive index and optical absorption", "method": {"name": "r²SCAN by independent particles, moved to HSE06's gap, without excitons, local fields, phonons or spin–orbit coupling", "program": "dft", "known_error": "We have no test on magnets, and in our tests on 54 other crystals with direct gaps over 1.2 eV, it missed the refractive index measured below the gap by 3% on average."}, "notes": ["In a magnet one shift for all transitions is crude, and those within an ion's own shell, which colour many such crystals, are missing.", "The onsets share the error of HSE06's gap. We have no test on such magnets, and in our tests on 44 magnetic insulators of 3d metals HSE06 missed the measured gap by 0.7 eV on average.", "The remaining notes are on the crystal's structure and ground state.", "r²SCAN can choose the wrong magnetic order, or give one to a crystal that really has none."], "caution": "Some of these results are doubtful; see the notes after them.", "structure": {"cell": {"a": 10.316, "b": 5.994, "c": 7.338, "beta": 90.94}, "sites": [["K", "2a", 0, 0, 0], ["K", "4i", 0.3338, 0, 0.3352], ["Ag", "4i", 0.3349, 0, 0.8244], ["Zn", "2c", 0, 0, 0.5], ["F", "2b", 0, 0.5, 0], ["F", "4e", 0.25, 0.25, 0], ["F", "4i", 0.1687, 0, 0.6424], ["F", "8j", 0.0689, 0.2354, 0.3364]], "relaxed_in": "r²SCAN", "starting_structure": "a calculated one from the Alexandria database"}, "values": {"refractive_index_at_long_wavelengths": 4.67, "electronic_permittivity": 22.3, "refractive_index_at_589_nm": 0.23, "refractive_index_at_589_nm_by_polarisation": {"at 16° from c": 0.32, "at 15° from a": 0.16, "along b": 0.22}, "birefringence_at_long_wavelengths": 1.577, "birefringence_at_589_nm": 0.16, "abbe_number": null, "onset_of_direct_absorption_at_1_per_μm_eV": 0.21, "onset_above_band_gap_eV": 0.03, "onset_of_direct_absorption_at_10_per_μm_eV": 0.46, "direct_absorption_at_589_nm_per_μm": 14, "efficiency_of_an_ideal_solar_cell_0.5_μm_thick_by_direct_absorption_percent": 1.0}, "ground_state": {"method": "r²SCAN", "program": "dft", "energy_above_hull_meV_per_atom": 16, "magnetic_order": "antiferromagnetic"}, "notes_on_the_results": {"notes": ["Every transition is moved up by 0.04 eV, which makes the least direct gap 0.19 eV, as in HSE06. That is also its band gap, to within 0.02 eV.", "The transition across r²SCAN's least direct gap is weak: its Kane energy 2|p|²/m is 0.25 eV, as a mean over polarisations. No transition at that point up to 3.0 eV higher has a mean Kane energy of 1 eV.", "Some polarisation reaches 1 per μm at 0.19 eV, and at 0.34 eV all of them do, a spread of 0.15 eV. The first polarisation lies at 43° from c and the last at 31° from c, 74° apart.", "Up to 7 eV, the mean ε₂, smoothed by 0.1 eV, has peaks of 28 at 0.6 eV, 0.42 at 2.8 eV and 0.88 at 6.9 eV.", "Light of 589 nm lies above the direct gap, so the index there is the real part of a complex one, which we haven't tested and which can change fast with the wavelength. The mean index rises by 0.6679 from 656 to 486 nm, for an Abbe number of -1.1, which doesn't count, since the crystal absorbs at or near those wavelengths.", "The mean indices, the absorption, its onsets and the efficiency are from n and k averaged over the three principal polarisations, whose permittivities are the eigenvalues of the complex tensor. The electronic permittivity is the mean of those eigenvalues in the static limit, and so needn't be the mean index squared. At 589 nm the three polarisations have indices of 0.14, 0.22 and 0.33, and coefficients 4πk/λ of 11, 6.8 and 24 per μm. The onsets that are given for single polarisations are for linear ones, which needn't be these. Where the polarisations differ much, a real film or powder can be far from their mean, depending on its grains' size and orientation. For the first polarisation, ε₁ is negative, and a flat face would reflect 64% of the light, so the coefficient says how fast light dies away inside the crystal, and not how much of a beam is absorbed. Strong transitions at lower photon energies push at least one polarisation's ε₁ near or below zero there. Local fields and those transitions' lifetimes would move and weaken that resonance, so the values at this wavelength are only rough.", "Sunlight (AM1.5G) offers 69.0 mA/cm² above the band gap of 0.18 eV, of which a film 500 nm thick on a mirror, with no reflection at its front, absorbs 68.6. With only the radiative loss of a perfect absorber with that gap, a film's efficiency would be 1.0%.", "Where absorption is strong near so narrow a direct gap, a small error in that gap changes the index greatly, even at long wavelengths. So the index, the permittivity and any birefringence may be far off.", "The remaining notes are on the crystal's structure and ground state.", "The crystal's relaxation began in space group P-3m1 with 15 atoms in the primitive cell, and didn't keep that symmetry.", "Without a U, the gap in r²SCAN of a compound with moments on an open d shell can be several times too narrow."]}, "run_times": {"this_property": ["HSE06 single point with band energies, 4 runs (30 atoms, 18 k-points, spin-polarised): from 1.8 min (bands at 11 k-points) to 2.5 min (bands at 5 k-points) on 16 vCPUs (Intel Xeon), summing to 8.8 min.", "PBEsol+U single point, 2 runs (30 atoms, 8 k-points, spin-polarised): 21 to 31 s each on 4 vCPUs (Intel Xeon).", "PBEsol+U search for the lowest filling of the orbitals (30 atoms, 8 k-points, spin-polarised, light settings): 82 s on 4 vCPUs (Intel Xeon).", "r²SCAN single point with independent-particle optics (30 atoms, 288 k-points, 235 bands, k·p interpolation between the k-points, spin-polarised): 7.1 min on 16 vCPUs (Intel Xeon).", "r²SCAN single point with independent-particle optics (30 atoms, 288 k-points, 1 k-point for the optics, 35 empty bands, spin-polarised): 5.3 min on 16 vCPUs (Intel Xeon).", "Together these used 5.8 vCPU-hours."]}}